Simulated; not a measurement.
{"formula": "TiV2W", "space_group": "Fm-3m", "property": "Bader charges", "method": {"name": "r²SCAN, with Bader's analysis of the density", "program": "our DFT code", "known_error": "In our tests on over 100 crystals, our DFT code's and VASP's mean charges of an element differed by 0.01 e in the median, and by about 0.3 e at most, in perchlorates, where our DFT code's match a calculation with all the electrons."}, "notes": ["A Bader charge is not an oxidation state: in a salt it's usually smaller, and in an alloy it also counts how the atoms share the space.", "Our own script averages the atoms' charges, and gives any maximum of the density on a bond between two like atoms of a non-metal or metalloid to those atoms.", "Electrons between the atoms, as in an electride, count as an atom's unless the density has a maximum there.", "The values leave out spin–orbit coupling.", "The remaining notes are on the crystal's structure and ground state.", "r²SCAN can give a metal moments that are too large, or that the real one lacks, and can choose the wrong order."], "values": {"mean_charges_e": {"Ti": 1.07, "V": 0.38, "W": -1.83}, "mean_basin_volumes_Å3": {"Ti": 10.8, "V": 12.5, "W": 24.3}}, "structure": {"cell": {"a": 6.214}, "sites": [["Ti", "4a", 0, 0, 0], ["V", "8c", 0.25, 0.25, 0.25], ["W", "4b", 0.5, 0.5, 0.5]], "relaxed_in": "r²SCAN", "starting_structure": "a calculated one from the Alexandria database"}, "ground_state": {"method": "r²SCAN", "program": "our DFT code", "energy_above_hull_meV_per_atom": 24, "magnetic_order": "ferromagnetic"}, "run_times": {"this_property": ["Our DFT code, r²SCAN single point with Bader charges (4 atoms, 16×16×16 k-mesh, spin-polarised): 37 s on 4 vCPUs (AMD EPYC)."]}}